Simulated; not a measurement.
{"formula": "BaMg2PtZn", "space_group": "I4mm", "property": "orbital make-up of the electronic states", "method": {"name": "r²SCAN, with Löwdin's projections of the states", "program": "our DFT code", "known_error": "In our tests on 61 crystals, our DFT code and VASP agreed within 0.05 eV on a centre and 1 point on a share nine times in ten, but another choice of orbitals often changes a share by 10 to 60% of itself, and typically moves a centre by 0.1 eV, or by 0.3 for an early metal's d and 0.7 for a metal's p."}, "notes": ["Our DFT code projects the states on free atoms' orbitals, made orthogonal by Löwdin's method, and our own script averages over energy, so counts and shares are approximate.", "A shell's centre is the mean energy of the middle 80% of its filled states, over all its element's atoms, and its marks are the means around their 10% and 90% points. Its count includes its share of the bonds, so a formally empty shell has one too.", "In our tests against measurement (in arXiv:1505.05245 and arXiv:2007.11150), r²SCAN put the d states of Zn and Cd 1.6 to 3.2 eV too high.", "Energies are from the Fermi level, and states are counted down to −12 eV, or −17 for Ba 5p and Zn 3d. A shell may have gaps between its marks, so its centre is a mean and needn't be a level. Weight in a distant band can pull a mark far out, and the centre too.", "Densities of states are of both spins, and are converged to about 5%, except beside narrow peaks and in dips. Those at the Fermi level are averaged over about 0.1 eV, so beside a steep edge they take in its tail.", "The empty d shell of Ba is projected on for the shares, and not for the counts.", "The d shell of Ba is wide enough to take in part of the neighbours' states, so its weight at the Fermi level can be too high.", "These states are calculated without spin–orbit coupling, which would split Ba 5p and Pt 5d."], "caution": "Some of these results are doubtful; see the notes after them.", "structure": {"cell": {"a": 4.482, "c": 12.08}, "sites": [["Ba", "2a", 0, 0, 0], ["Mg", "4b", 0, 0.5, 0.239], ["Pt", "2a", 0, 0, 0.6106], ["Zn", "2a", 0, 0, 0.3935]], "relaxed_in": "r²SCAN", "starting_structure": "a calculated one from the Open Quantum Materials Database"}, "values": {"filled_shells": {"Ba 5p": {"electrons_per_atom": 6.0, "centre_eV": -13.71, "lower_mark_eV": -13.8, "upper_mark_eV": -13.5}, "Pt 5d": {"electrons_per_atom": 9.5, "centre_eV": -3.08, "lower_mark_eV": -3.7, "upper_mark_eV": -2.4}, "Zn 3d": {"electrons_per_atom": 10.0, "centre_eV": -7.45, "lower_mark_eV": -7.5, "upper_mark_eV": -7.4}}, "states_at_the_fermi_level_per_eV_per_atom": 0.5, "mean_states_per_eV_per_atom_in_ranges_from_the_fermi_level": {"−1.5 to 0 eV": 0.38, "−0.3 to 0 eV": 0.44, "0 to 0.3 eV": 0.59, "0 to 1.5 eV": 0.59}, "shares_at_the_fermi_level_percent": {"Ba 5d": 34, "Pt 5d": 6, "the rest": 60}, "states_at_the_fermi_level_per_eV_per_atom_of_its_element": {"Ba 5d": 0.85, "Pt 5d": 0.14, "Zn 3d": 0.007}}, "ground_state": {"method": "r²SCAN", "program": "our DFT code", "energy_above_hull_meV_per_atom": 53, "magnetic_order": "none"}, "notes_on_the_results": {"notes": ["Within 1.5 eV of the Fermi level the density of states, per eV and atom and averaged over about 0.1 eV, is highest (0.77) at +0.80 eV. Within 1.5 eV of the Fermi level it is lowest (0.31) at −1.20 eV.", "The rest of the states lies in shells that aren't named, such as most elements' outer s, or in no orbital, as between the atoms. At the Fermi level it is so large that the named shells are a poor description. Most metals' empty p shells aren't projected on, so their neighbours' counts and shares take in part of that weight."]}, "run_times": {"this_property": ["Our DFT code, r²SCAN single point with density of states, 2 runs (5 atoms, 9×9×9 k-mesh, 16×16×16 k-mesh for the density of states): 21 to 22 s each on 16 vCPUs (AMD EPYC).", "Of these, the runs added for the analysis of the shells (methods run: r²SCAN) used 5.9 vCPU-minutes.", "Of these, the runs added for the analysis of the Fermi level (methods run: r²SCAN) used 5.6 vCPU-minutes.", "A calculation may also rest on runs that weren't added for it."]}}